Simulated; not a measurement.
{"film": "amorphous Ga–Zn oxide (Ga:Zn = 5:1)", "defect": "an oxygen vacancy", "series": "Oxygen vacancies in amorphous Ga–Zn oxide (Ga:Zn = 5:1), from site to site", "method": "Plane-wave PAW DFT in our DFT code, at the one k-point (¼, ¼, ¼) and at the film's own fixed lattice. r²SCAN found the structures, with the middle of a smooth cutoff at 330 eV in the searches and then at 540 eV. HSE06, DD-PBE0 and HISS are single points at those structures, at 510 eV. DD-PBE0 has 1/ε∞ = 0.309 of exact exchange, by the film's calculated ε∞, and HISS is a double range-separated hybrid. An even number of electrons was relaxed without spin, and then tested for a lower magnetic state in r²SCAN, but in the hybrids only at saddles with a narrow gap. \"HSE06, relaxed\" is no single point, but has each structure converged again in HSE06. At each charge DFT relaxed starting structures about the site, and for a full shell that stayed there a learned potential proposed more. The lowest form at the site was taken, which needn't be the lowest in the cell. Where hops were searched, it then settled, step by step, into any lower minimum that it reaches with its electrons kept, either over less than 0.2 eV or, if that minimum is no hop away, by a way no higher than its lowest hop. Values are for the settled form unless they say otherwise. A vacancy lies at that O site of the perfect film which is left over when all O are matched to those by the least movement, so it can move while trapped electrons stay on some of the same metals. An ionised one often settles at another site, and its main level then includes that move. Annealing, which wasn't done, would let an ionised one find lower sites and the glass close up further about it, and so raise its levels. A formation energy has the Fermi level at the conduction edge, counts O from ½O₂ and H from ½H₂ at rest, and has Kumagai and Oba's correction for a charge's images. A level (q/q′) is the Fermi level at which those charges tie. Levels are counted from the same method's conduction edge in the perfect cell, with its atoms at rest, so a negative one is in the gap and a positive one in the band. That edge is at Γ, from a 2×2×2 mesh. Electrons that spread over more than a quarter of the atoms are the band's, and give no value. Atoms' shares and charges, lengths and harmonic wavenumbers are r²SCAN's. A free energy adds the ideal gas and three modes for each atom that comes or goes, and no other change in the film's vibrations or edges. To see whether the glass itself had relaxed, each full shell's form was undone, with any missing O put back in the best of up to 25 holes. A form one hop away wasn't, and may include such a gain. It's the end of one of the lowest few hops, and others may end lower. In, Ga and Zn count as bonded to O within 2.65, 2.35 and 2.5 Å, and to H within 2.45, 2.2 and 2.25. A bond to O is broken or made if it passes that by 0.15 Å on both sides. Coordinates are in Å from the O, the vacant site, the H or the middle of two H.", "film's_making": "The film is modelled by 8 cubic, periodic and stoichiometric cells of 174 atoms, with no surface and no hydrogen of their own. A learned potential cooled each from a melt, at 10 K/ps from 1,900 to 700 K, at no pressure. r²SCAN relaxed the cells to zero pressure, though a cube keeps a shear stress of about 1 GPa, and aged them: it put a vacancy (neutral, and +2) or a proton at each O, or a hydride beside each metal atom, relaxed, undid that and relaxed again, and kept any form that was over 0.04 eV lower with no O–O or metal–metal bond. A wider search can still find lower ones. A sputtered or ALD film isn't made so, and its structure may differ.", "known_errors": "At 34 sites r²SCAN's search was repeated with twice the effort and another seed. Of their 60 forms, 49 kept their energy within 0.05 eV. Seven came out lower, by up to 0.4 eV (about 30% of r²SCAN's gap), and four higher, by up to 0.75. Forms in five compositions were relaxed again in cells eight times as large, in r²SCAN at the lower cutoff and with no new search. Some bare vacancies then gave their electrons to the band, and fell by 0.4 to 1.5 eV (30% of r²SCAN's gap or more), so the small cell can hold forms that a film wouldn't. They were all three neutral ones whose filled level lay within 0.3 eV of the conduction edge, three of 13 from there to 0.7, and seven of nine at +1 within 0.6, but none of 13 deeper forms. With electrons kept at the defect, 39 levels moved by 0.05 eV (root mean square; 4% of that gap), and 81 formation energies by 0.06, but 20 others, in which more than five atoms move over 0.5 Å, by 0.18 (15%). At the same structures, 16 r²SCAN levels differed in VASP by 0.04 eV, and 40 formation energies by 0.07 (root mean squares; 3 and 5% of the gap). From each method's conduction edge, 29 levels lay on average 0.57 eV higher in r²SCAN than in the RPA with G₀W₀'s edge, and 0.40 higher in HSE06 (19 and 14% of G₀W₀'s gap). DD-PBE0's and HISS's differed from the RPA's by 2 and 5% of it (root mean squares), though their gaps are 17% wider. Where the ionised vacancy barely stays at its site, how far it settles depends on the search. ", "lab_check": "We found no measured thermodynamic level or formation energy of this defect in an amorphous film, so those and their trends with composition are unchecked. In crystalline ZnO, each method makes the vacancy deep, with no stable +1 charge, as is observed. Its filled level's depth there was 32% (1.0 eV) less than its absorption peak's energy in HSE06, which misses our bar of 0.8 eV, and 9 to 11% less in DD-PBE0 and HISS. With no bar set, 53 neutral vacancies' filled levels in amorphous InGaZnO₄ were compared with the mean optical depths of states in two sorts of transistor, which were put down to vacancies only by comparison with DFT. On average HSE06's were 17 and 31% too shallow, DD-PBE0's 36 and 13% too deep, and HISS's within 15%. HSE06's gap of amorphous InGaZnO₄ is 21% under measured ones, and DD-PBE0's and HISS's are 8 to 9% over.", "cell": {"atoms": "Ga60 Zn12 O102", "side_Å": 12.78, "film's_density_g/cm³": 5.2}, "site": "cell 4, site 169 (Ga3), an O that was chosen at random, apart from its cell's others, but its defect then led to a lower form of the cell, in which it needn't be a typical one", "that_O_in_the_perfect_film": {"its_metals_(and_how_many_O_each_has)": "Ga at 1.86 Å (4 O), Ga at 1.86 Å (4 O), Ga at 1.95 Å (5 O)", "Bader_charge_e": -1.31, "electron's_potential_energy_over_the_mean_at_O_eV": -0.08, "atoms_within_3.5_Å_xyz": "O 0.00 0.00 0.00; Ga 1.47 1.06 0.42; Ga -1.60 0.85 0.44; Ga -0.55 -1.78 0.56; O -2.27 -0.89 0.59; O -0.31 -1.27 2.49; O 2.80 0.11 -0.35; O 1.36 1.29 2.24; O 1.42 2.50 -0.78; O -1.37 1.65 2.11; Ga -0.03 0.45 3.12; O -1.00 -2.80 -1.17; O -2.57 1.75 -0.78"}, "cell's_gap_eV": {"r²SCAN": 2.34, "HSE06": 3.52, "DD-PBE0": 4.84, "HISS": 4.56, "HSE06, relaxed": 3.54}, "calculated_static_permittivity_in_the_correction": 11.0, "charges": [{"charge": "+2", "starting_structures": "27, of which 2 went to another place or bonding", "film's_change": {"furthest_move": "Zn by 1.07 Å", "move_over_0.5_Å": "2 Zn, 4 Ga and 2 O", "bonds_broken": "4 Ga–O and 2 Zn–O", "bonds_made": "7 Ga–O and 2 Zn–O"}, "atoms_within_3.5_Å_xyz": "O -2.25 -0.75 0.52; Ga -1.10 -2.22 0.75; O 2.70 0.04 -0.15; Ga -2.40 1.08 0.74; O -1.16 1.57 1.97; O -0.39 -1.36 2.38; Ga 2.25 1.55 0.81; O 1.73 2.33 -0.80; Ga -0.03 0.36 3.00; O 1.39 1.32 2.37; O -2.62 1.73 -0.92; O -1.19 -2.95 -1.10; Ga 2.70 0.71 -1.90", "formation_energy_eV": {"r²SCAN": 4.11, "HSE06": 4.43, "DD-PBE0": 5.5, "HISS": 5.35, "HSE06, relaxed": 4.47}, "of_which_the_images'_correction_in_r²SCAN_eV": 0.35}, {"charge": "+1", "starting_structures": "6, of which 1 gave electrons to the conduction band", "trapped_electrons": {"of_the_highest_filled_level": "Ga with 3 O has 48% (and gains 0.57 e)"}, "film's_change": {"furthest_move": "Zn by 0.99 Å", "move_over_0.5_Å": "2 Zn and 3 Ga", "bonds_broken": "3 Ga–O and 2 Zn–O", "bonds_made": "4 Ga–O and 2 Zn–O"}, "trapped_electrons'_Kohn–Sham_level_eV": {"r²SCAN": -1.21, "HSE06": -1.83, "DD-PBE0": -2.99, "HISS": -2.48, "HSE06, relaxed": -1.81}, "formation_energy_eV": {"r²SCAN": 4.48, "HSE06": 4.67, "DD-PBE0": 5.27, "HISS": 5.32, "HSE06, relaxed": 4.69}, "of_which_the_images'_correction_in_r²SCAN_eV": 0.08}, {"charge": "0", "starting_structures": "32, of which 6 gave electrons to the conduction band and 1 went to another place or bonding", "trapped_electrons": {"in_a_bond_whose_level_is_mixed_with_r²SCAN's_highest_valence_state,_or_lies_under_it": "Ga with 3 O (and gains 0.60 e), Ga with 3 O (and gains 0.63 e)", "closest_of_those_metals": "Ga–Ga at 2.39 Å, against 3.07 in the perfect film"}, "film's_change": {"furthest_move": "Ga by 0.90 Å", "move_over_0.5_Å": "2 Ga and 1 Zn", "bonds_broken": "2 Ga–O", "bonds_made": "2 Ga–O and 1 Zn–O"}, "atoms_within_3.5_Å_xyz": "Ga 1.10 0.99 0.13; Ga -1.29 0.86 0.22; O -2.20 -0.78 0.52; O 2.54 -0.01 -0.43; O 1.36 1.00 2.07; Ga -1.19 -2.35 0.84; O -1.37 1.54 2.05; O -0.47 -1.41 2.50; Ga -0.21 0.37 3.04; O 1.61 2.50 -0.91; O -2.57 1.78 -0.73; O -1.23 -3.00 -1.07", "trapped_electrons'_Kohn–Sham_level_eV": {"HSE06": -3.0, "DD-PBE0": -4.19, "HISS": -3.75, "HSE06, relaxed": -2.97}, "formation_energy_eV": {"r²SCAN": 3.32, "HSE06": 3.25, "DD-PBE0": 3.38, "HISS": 3.69, "HSE06, relaxed": 3.24}}], "level_(+2/0)_from_the_conduction_edge_eV": {"r²SCAN": -0.4, "HSE06": -0.59, "DD-PBE0": -1.06, "HISS": -0.83, "HSE06, relaxed": -0.61}, "stable_charge_at_the_conduction_edge,_before_any_hop": {"r²SCAN": "0", "HSE06": "0", "DD-PBE0": "0", "HISS": "0", "HSE06, relaxed": "0"}, "those_methods_agree_on_it": true, "levels_with_every_charge_at_the_chosen_site_eV": {"(+2/+1)": {"r²SCAN": 0.37, "HSE06": 0.24, "DD-PBE0": -0.22, "HISS": -0.03, "HSE06, relaxed": 0.22}, "(+1/0)": {"r²SCAN": -1.16, "HSE06": -1.43, "DD-PBE0": -1.9, "HISS": -1.62, "HSE06, relaxed": -1.45}}, "correlation_energy_U_there,_the_second_electron's_level_less_the_first's_eV": {"r²SCAN": -1.52, "HSE06": -1.67, "DD-PBE0": -1.67, "HISS": -1.59, "HSE06, relaxed": -1.67}, "repeats": [{"method": "Exact exchange with RPA correlation in our DFT code, on r²SCAN's orbitals, with a screening cutoff of 200 eV and at the same k-point and structures. The program warns of so coarse a mesh, but in one InGaZnO₄ cell a 2×2×2 one moved a level and two barriers by under 0.01 eV (about 1% of a barrier). The gap and the edge are G₀W₀'s, on r²SCAN, with a 2×2×2 mesh and a screening cutoff of 100 eV, and the images' correction is r²SCAN's.", "cell's_gap_eV": 4.24, "level_(+2/0)_from_the_conduction_edge_eV": -1.09}], "notes": ["Adding this defect and undoing it lowered the cell by 0.52 eV in r²SCAN, so the search began again from the lower cell, in which the chosen O may have moved, and all values are counted from that."], "note_on_the_runs": "A run of rough relaxations has up to four, with the time of all and the steps of the longest.", "run_times": ["rough r²SCAN relaxations of a search, in our DFT code, 68 runs (173 to 174 atoms): 85 to 2,823 s each on 4 vCPUs (AMD EPYC, Intel Xeon).", "relaxations with a learned potential, and not DFT, 4 runs (173 atoms): 5 to 6 s each on one shared H100.", "r²SCAN relaxation and single point, in our DFT code, 6 runs (173 to 174 atoms): 244 to 1,056 s each on 8 vCPUs (AMD EPYC, Intel Xeon).", "single points in HSE06, DD-PBE0, HISS, with the search for lower states, in our DFT code, 4 runs (173 to 174 atoms): 41 to 81 s each on one H100.", "HSE06 relaxation and single point, in our DFT code, 4 runs (173 to 174 atoms): 21 to 47 s each on one H100.", "the molecule O₂ in each method, in our DFT code (2 atoms): 44 s on one H200.", "r²SCAN force constants by finite differences, in our DFT code (174 atoms): 502 s on 8 vCPUs (Intel Xeon).", "single point with r²SCAN, then GW, in our DFT code (174 atoms): 42 s on one H100.", "single point with r²SCAN, then the RPA, in our DFT code, 2 runs (173 atoms): 87 s each on one H100.", "rough r²SCAN relaxations of a search, in our DFT code (174 atoms): 8 s on one H200.", "single points in r²SCAN, HSE06, DD-PBE0, HISS, with the search for lower states, in our DFT code (174 atoms): 136 s on one H100.", "single points in HSE06, with the search for lower states, in our DFT code (174 atoms): 41 s on one H100.", "r²SCAN relaxation and single point, in our DFT code (174 atoms): 11 s on one H200."]}